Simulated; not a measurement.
{"formula": "NaBr", "space_group": "Fm-3m", "property": "an insulator's quasiparticle gap, as photoemission measures it", "method": {"name": "G₀W₀, starting from the crystal as relaxed in r²SCAN+rVV10", "program": "dft", "settings": {"start": "PBE"}, "as_run": ["G₀W₀ from PBE, by the DFT code, on the structure that r²SCAN+rVV10 relaxed in the DFT code, with the screening's full dependence on frequency and without spin–orbit coupling or phonons."], "by_quantity": ["band gap, least direct gap: G₀W₀ from PBE"], "in_general": "One step of many-body perturbation theory corrects a starting functional's band edges for screened exchange and correlation. Excitons, phonons and spin–orbit coupling, which usually lower absorption edges, are left out. Started from r²SCAN it averaged 0.1 eV above 24 simple solids' measured gaps, and started from HSE06 0.3, scattering by 0.2. From r²SCAN, shallow filled d levels left gaps too narrow, by 1.4 eV in CuCl and 0.5 in ZnO, probably partly because our basis is incomplete. The DFT code calculates the quasiparticle levels. Our own scripts extrapolate them in plane waves and k-points, interpolate the corrections onto the crystal's denser bands, and for heavy atoms may estimate spin–orbit coupling from its effect in r²SCAN.", "caveats": ["One step of GW depends on its start. From PBE it usually leaves gaps too narrow, most with shallow filled d levels, or where it more than doubles PBE's gap."]}, "notes": ["G₀W₀ from PBE, by the DFT code, on the structure that r²SCAN+rVV10 relaxed in the DFT code, with the screening's full dependence on frequency and without spin–orbit coupling or phonons."], "structure": {"cell": {"a": 5.897}, "sites": [["Na", "4a", 0, 0, 0], ["Br", "4b", 0.5, 0.5, 0.5]], "relaxed_in": "r²SCAN+rVV10", "starting_structure": "a measured one from the Crystallography Open Database"}, "values": {"band_gap_by_G₀W₀_from_PBE_in_eV": 6.91, "least_direct_gap_by_G₀W₀_from_PBE_in_eV": 6.91, "excess_of_the_least_direct_gap_over_the_band_gap_by_G₀W₀_from_PBE_in_eV": 0}, "notes_on_the_results": {"notes": ["Band gap by G₀W₀: 6.91 eV, direct, at Γ.", "In PBE, G₀W₀'s two edge states lie 4.27 eV apart. With bare exact exchange in place of PBE's exchange and correlation they would lie 11.9 eV apart, so screening takes back 5.0 eV. The quasiparticles' weights Z are 0.80 at the top and 0.85 at the bottom.", "Convergence: 128 k-points, with the screening and the empty bands cut off at 100 eV, give an unconverged 6.65 eV. Extrapolating the mesh, from 64 and 128 points, changes that by −0.01 eV. Extrapolating the basis, by runs with harder PAW files and cutoffs of up to 600 eV on a coarser mesh, changes it by +0.27 eV. The numerical error is about ±0.06 eV, mostly from the basis.", "Spin–orbit coupling narrows r²SCAN's gap by 0.17 eV."], "on_the_method": {"caveats": ["The numerical error is about ±0.06 eV, mostly from the basis."], "uncertainty_of_the_calculation": {"band gap": "0.06 eV"}}}, "run_times": {"this_calculation": ["G₀W₀@PBE quasiparticle energies with their ground state, 6 runs (2 atoms): from 1 s (2×2×2 k-mesh, 124 bands, 100 eV screening cutoff) to 2.2 min (2×2×2 k-mesh, 1,724 bands, 600 eV screening cutoff) on 4 vCPUs (AMD EPYC), summing to 3.4 min.", "r²SCAN single point, 2 runs (2 atoms): 1 s (6×6×6 k-mesh) and 1 s (9×9×9 k-mesh) on 4 vCPUs (Intel Xeon).", "r²SCAN single point with band energies, 2 runs (2 atoms, 6×6×6 k-mesh): 1 s (bands at 45 k-points) and 1 s (bands at 2 k-points) on 4 vCPUs (Intel Xeon).", "r²SCAN+SOC single point with band energies (2 atoms, 6×6×6 k-mesh, with a search for the band edges over many further k-points): 4 s on 4 vCPUs (Intel Xeon).", "Together these used 14 vCPU-minutes."]}}